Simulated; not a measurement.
{"formula": "CaMg2TeO6", "space_group": "R3", "property": "band gap under pressure", "method": {"name": "r²SCAN, from cells of slightly less and more volume with the shape and atoms relaxed, at 0 K", "program": "dft", "known_error": "In our tests of r²SCAN on nine mostly stiff crystals without moments, the gap's dE/d ln V was on average 1.0 eV from the measured one and its dE/dP 7 meV per GPa, though a soft crystal's error per GPa can be many times that."}, "notes": ["The slopes leave out spin–orbit coupling, which can change them.", "The remaining notes are on the crystal's structure and ground state.", "The gap in r²SCAN is typically 20 to 30% too narrow, by our tests."], "structure": {"cell": {"a": 5.295, "c": 14.387}, "sites": [["Ca", "3a", 0, 0, 0], ["Mg", "3a", 0, 0, 0.2115], ["Mg", "3a", 0, 0, 0.7214], ["Te", "3a", 0, 0, 0.5185], ["O", "9b", 0.0248, 0.3436, 0.1175], ["O", "9b", 0.0714, 0.7004, 0.272]], "relaxed_in": "r²SCAN", "starting_structure": "a calculated one from the Alexandria database"}, "values": {"gap_slope_with_pressure_meV_per_GPa": 41.2, "gap_slope_with_log_volume_eV": -5.53, "least_direct_gap_slope_with_log_volume_eV": -5.8, "hydrostatic_bulk_modulus_GPa": 134}, "ground_state": {"method": "r²SCAN", "program": "dft", "energy_above_hull_meV_per_atom": 49, "band_gap_eV": 3.86, "band_gap_with_spin_orbit_eV": 3.86, "magnetic_order": "none"}, "notes_on_the_results": {"notes": ["With 2% less and more volume (steps of 0.02 in ln V), and the shape and atoms relaxed, the pressure changes by +2.80 and −2.57 GPa, which is a bulk modulus of 134 GPa. Each 1% of volume changes a by 0.30% and c by 0.40%.", "The r²SCAN gap changes by +110 meV when squeezed and by −111 meV when stretched, so dE/d ln V is −5.53 eV and dE/dP is 41.2 meV per GPa.", "The least direct gap changes by +115 meV when squeezed and by −117 meV when stretched, so its dE/d ln V is −5.80 eV and its dE/dP is 43.3 meV per GPa."]}, "run_times": {"this_property": ["r²SCAN relaxation in a fixed cell, 5 runs (10 atoms, 7×7×7 k-mesh): from 9 s (3 steps) to 18 s (5 steps) on 16 vCPUs (AMD EPYC), summing to 61 s.", "r²SCAN single point with band energies, 3 runs (10 atoms, 98 k-points, bands at 52 k-points): 14 to 15 s each on 4 vCPUs (AMD EPYC), summing to 44 s.", "Together these used 19 vCPU-minutes."]}}